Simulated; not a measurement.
{"formula": "K3Pa2UN6", "space_group": "C2/m", "property": "band gap", "method": {"name": "HSE06, without phonons or spin–orbit coupling", "program": "dft", "known_error": "We have no test on such magnets, and in our tests on four magnetic dioxides of actinides HSE06 missed the measured gap by 0.3 eV on average."}, "notes": ["Whether the gap is direct is judged in the zone of the magnetic cell, which is twice as large as the crystal's primitive cell and folds its bands.", "Spin–orbit coupling, which is left out, splits a partly filled f shell, and may change this gap markedly.", "The remaining notes are on the crystal's structure and ground state.", "Few compounds of Pa have been made, so a missing competing phase is likelier than usual.", "A partly filled 5f shell has several states in r²SCAN, and a calculation can end in one that is up to 0.1 eV per atom above the lowest, with another gap and another ranking of the magnetic orders. In our tests against measurement, r²SCAN bound U₂N₃ too strongly, by 0.12 to 0.15 eV per atom, though it had UN's formation energy right.", "The ground state's moments on uranium are the spins alone, without the orbital moments that spin–orbit coupling brings. The real moments on uranium, and their order, may be quite different, or they may vanish.", "r²SCAN puts the filled 5f levels of uranium too high and the empty ones too low, so the real gap may be much wider than r²SCAN's.", "r²SCAN can choose the wrong magnetic order, or give one to a crystal that really has none."], "caution": "The crystal's structure or ground state is in some doubt; see the notes after the results.", "structure": {"cell": {"a": 6.201, "b": 10.741, "c": 6.705, "beta": 107.95}, "sites": [["K", "2a", 0, 0, 0], ["K", "4g", 0, 0.335, 0], ["Pa", "4h", 0, 0.1667, 0.5], ["U", "2d", 0, 0.5, 0.5], ["N", "4i", 0.2234, 0, 0.6606], ["N", "8j", 0.2187, 0.3349, 0.6609]], "relaxed_in": "r²SCAN", "starting_structure": "a calculated one from the Alexandria database"}, "values": {"band_gap_eV": 3.0, "gap_type": "indirect", "least_direct_gap_eV": 3.04, "band_gap_with_spin_orbit_eV": null}, "ground_state": {"method": "r²SCAN", "program": "dft", "energy_above_hull_meV_per_atom": 0, "band_gap_eV": 1.22, "band_gap_with_spin_orbit_eV": 0.96, "magnetic_order": "antiferromagnetic", "kind_of_order_is_decided_in_this_method": false}, "notes_on_the_results": {"notes": ["HSE06 with spin–orbit coupling isn't set up here for magnets. The change that the coupling makes in r²SCAN would leave a gap of 2.74 eV, but what it does to this partly filled shell there needn't hold in HSE06.", "The remaining notes are on the crystal's structure and ground state.", "The magnetic order is undecided, since the lowest states are too close to rank with confidence.", "The gap depends on the order: in r²SCAN and on the same k-points, another state, with a net moment of 1.0 μB per formula unit, has a gap that is 0.11 eV narrower."]}, "run_times": {"this_property": ["HSE06 single point with band energies (24 atoms, 24 k-points, bands at 5 k-points, spin-polarised): 21 min on 16 vCPUs (Intel Xeon).", "HSE06 single point with band energies (24 atoms, 24 k-points, bands at 5 k-points, spin-polarised): 3.1 min on 32 vCPUs (AMD EPYC).", "PBEsol+U single point, 2 runs (24 atoms, 9 k-points, spin-polarised): 27 to 29 s each on 4 vCPUs (Intel Xeon).", "PBEsol+U search for the lowest filling of the orbitals (24 atoms, 9 k-points, spin-polarised, light settings): 50 s on 4 vCPUs (Intel Xeon).", "Together these used 7.5 vCPU-hours."]}}